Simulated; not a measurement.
{"formula": "KInBr4", "space_group": "Pnna", "property": "orbital make-up of the electronic states", "method": {"name": "r²SCAN+rVV10, with Löwdin's projections of the states", "program": "our DFT code", "known_error": "In our tests on 61 crystals, our DFT code and VASP agreed within 0.05 eV on a centre and 1 point on a share nine times in ten, but another choice of orbitals often changes a share by 10 to 60% of itself, and typically moves a centre by 0.1 eV, or by 0.3 for an early metal's d and 0.7 for a metal's p."}, "notes": ["Our DFT code projects the states on free atoms' orbitals, made orthogonal by Löwdin's method, and our own script averages over energy, so counts and shares are approximate.", "A shell's centre is the mean energy of the middle 80% of its filled states, over all its element's atoms, and its marks are the means around their 10% and 90% points. Its count includes its share of the bonds, so a formally empty shell has one too.", "Energies are from the valence-band top, and states are counted down to −17 eV. A shell may have gaps between its marks, so its centre is a mean and needn't be a level. Weight in a distant band can pull a mark far out, and the centre too.", "The shares of the highest filled and the lowest empty state are means over any states that are degenerate with them. Those within 0.3 eV can differ, since a flatter band nearby can outweigh that state.", "The rest of the states lies in shells that aren't named, such as most elements' outer s, or in no orbital, as between the atoms. Most metals' empty p shells aren't projected on, so their neighbours' counts and shares take in part of that weight.", "These states are calculated without spin–orbit coupling, which would split Br 4p and In 5p.", "The remaining notes are on the crystal's structure and ground state.", "The gap of a halide in r²SCAN+rVV10 is typically 25 to 35% too narrow, by our tests."], "structure": {"cell": {"a": 7.864, "b": 10.199, "c": 10.325}, "sites": [["K", "4d", 0.177, 0.25, 0.25], ["In", "4c", 0.25, 0, 0.6793], ["Br", "8e", 0.0049, 0.546, 0.3208], ["Br", "8e", 0.1521, 0.6923, 0.9549]], "relaxed_in": "r²SCAN+rVV10", "starting_structure": "a measured one from the Crystallography Open Database"}, "values": {"filled_shells": {"K 3p": {"electrons_per_atom": 6.0, "centre_eV": -11.66, "lower_mark_eV": -11.7, "upper_mark_eV": -11.6}, "In 5s": {"electrons_per_atom": 0.9, "centre_eV": -5.46, "lower_mark_eV": -13.7, "upper_mark_eV": -4.3}, "In 5p": {"electrons_per_atom": 1.4, "centre_eV": null, "lower_mark_eV": null, "upper_mark_eV": -1.5}, "Br 4p": {"electrons_per_atom": 5.4, "centre_eV": -1.04, "lower_mark_eV": -2.7, "upper_mark_eV": -0.2}}, "shares_within_0.3_eV_of_the_valence_band_top_percent": {"Br 4p": 99, "the rest": 1}, "shares_within_0.3_eV_of_the_conduction_band_bottom_percent": {"In 5s": 41, "Br 4p": 33, "In 5p": 1, "the rest": 25}, "shares_of_the_highest_filled_state_percent": {"Br 4p": 99, "the rest": 1}, "shares_of_the_lowest_empty_state_percent": {"In 5s": 40, "Br 4p": 30, "the rest": 30}}, "ground_state": {"method": "r²SCAN+rVV10", "program": "our DFT code", "energy_above_hull_meV_per_atom": 0, "magnetic_order": "none"}, "notes_on_the_results": {"notes": ["Part of In 5p lies far down, among the s bands, which pull its lower mark down to −13.8 eV, and can pull its centre too, which comes out at −5.25 eV, so neither is given as a value.", "The highest energy at which K 3p holds most of the states is −11.59 eV, and the next band begins 6.95 eV above that."]}, "run_times": {"this_property": ["Our DFT code, r²SCAN+rVV10 single point with density of states (24 atoms, 36 k-points, 252-point k-mesh for the density of states): 1.7 min on 16 vCPUs (AMD EPYC)."]}}